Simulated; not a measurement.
{"material": "amorphous Sc₀.₆Mg₀.₄O₁.₃ on InGaSb₂", "family": "amorphous insulators on silicon, germanium and other cubic channels", "design": {"channel": "InGaSb2", "host": "Sc", "guest": "Mg", "share": 0.4, "nitrogen": 0}, "what": "one cell of amorphous Sc₀.₆Mg₀.₄O₁.₃", "formula": "Mg20Sc30O65", "method": "Quenched from the melt with the learned potential PET-MAD, which also gave the vibrations, and relaxed with its cell in r²SCAN (our DFT code). The gap with vibrations is from one snapshot, so its difference from the gap at rest is noisy. A gap is at Γ. It passes over one filled level for every 20 anions, and up to as many empty ones that are spread over fewer than ten atoms. The optical permittivity is from r²SCAN in VASP.", "check_against_measurements": {"summary": "This method failed its check, against internal photoemission from one group on 12 channels and photoemission from seven groups on silicon. Between channels, a change in the insulator's conduction edge over the channel's valence edge was 0.68 eV off (root mean square), where 0.5 was allowed and predicting no change gives 0.70. A change of insulator was 0.69 eV off for electrons, against 0.64, and 0.87 for holes, against 0.92. Without silica, both were about twice as far off as predicting no change. Against internal photoemission, the conduction edges of insulators other than silica lay 0.5 eV too low on silicon, on average, and 0.5 eV too high on germanium. Barriers for holes were 0.7 eV too high on average, and Al₂O₃'s and HfO₂'s on silicon 0.9 to 2.3 eV too high. Nine of the alloy channels weren't compared, SiGe among them. The channel's gap, which the barrier for electrons subtracts, is unchecked, as are the density, the permittivity and the bonds.", "properties": {}}, "caveats": ["By our own rule, a cell is partly crystallised if its cations' strongest Bragg peak is over half a perfect crystal's. Glassy ones have 0.15 to 0.4 of it, and some lie between.", "The hybrid's gaps of these glasses can miss those of real films by about 2 eV either way. Silica's is 9.9 eV against a measured 8.9 (Afanas'ev and Stesmans, 2000)."], "quench_ps": 13.8, "partly_crystallised": false, "density_g_cm3": 3.361, "optical_permittivity_zz": 3.695, "gap_ev": {"r2scan": 4.42, "hse06": 5.464, "dielectric_dependent_pbe0": 6.4, "dielectric_dependent_pbe0_with_vibrations": 6.022}, "cations": {"Mg": {"anions_around": 4.5, "median_bond_angstrom": 2.022}, "Sc": {"anions_around": 5.8, "median_bond_angstrom": 2.115}}, "largest_force_left_ev_angstrom": 0.016, "structure_from_learned_potential": {"lattice_angstrom": [[11.243, 0.0, 0.0], [0.0, 11.243, 0.0], [0.0, 0.0, 11.243]], "sites_fractional": [["O", 0.4368, 0.849, 0.5264], ["Mg", 0.523, 0.4272, 0.1714], ["O", 0.1521, 0.3127, 0.9956], ["O", 0.9589, 0.3835, 0.2313], ["Mg", 0.6082, 0.469, 0.4645], ["O", 0.5726, 0.5083, 0.6423], ["Sc", 0.7834, 0.1544, 0.4566], ["Sc", 0.3515, 0.8107, 0.3686], ["Sc", 0.0447, 0.0536, 0.4221], ["Sc", 0.396, 0.478, 0.7063], ["O", 0.2293, 0.3841, 0.3104], ["Mg", 0.5913, 0.6293, 0.7776], ["O", 0.2507, 0.6611, 0.3957], ["Sc", 0.4714, 0.8628, 0.7506], ["O", 0.0536, 0.0726, 0.2448], ["Sc", 0.731, 0.5451, 0.977], ["Mg", 0.1741, 0.3847, 0.8393], ["Sc", 0.5708, 0.3325, 0.927], ["O", 0.744, 0.6569, 0.8488], ["Sc", 0.8624, 0.8314, 0.3956], ["O", 0.275, 0.532, 0.8453], ["O", 0.0507, 0.9971, 0.6075], ["Sc", 0.3569, 0.5092, 0.3603], ["O", 0.2818, 0.1102, 0.646], ["O", 0.8876, 0.2374, 0.0594], ["Sc", 0.9018, 0.039, 0.7141], ["O", 0.4992, 0.6221, 0.4124], ["O", 0.8696, 0.7427, 0.5571], ["Sc", 0.5602, 0.9944, 0.2449], ["O", 0.3107, 0.3227, 0.7409], ["O", 0.378, 0.7434, 0.9827], ["Sc", 0.6179, 0.6898, 0.3026], ["O", 0.6229, 0.7788, 0.6626], ["O", 0.2964, 0.9821, 0.3765], ["O", 0.329, 0.1073, 0.9154], ["O", 0.5656, 0.044, 0.4293], ["O", 0.994, 0.3722, 0.8467], ["Mg", 0.7216, 0.2512, 0.1262], ["Sc", 0.282, 0.1587, 0.3134], ["O", 0.7393, 0.378, 0.878], ["Sc", 0.029, 0.8153, 0.6076], ["Mg", 0.6604, 0.1173, 0.7195], ["Sc", 0.0025, 0.4024, 0.0412], ["O", 0.4874, 0.8144, 0.2516], ["Mg", 0.6617, 0.0184, 0.9712], ["Mg", 0.4241, 0.1575, 0.0719], ["Sc", 0.0855, 0.6921, 0.3286], ["O", 0.5369, 0.5235, 0.9135], ["O", 0.691, 0.4249, 0.1275], ["O", 0.9368, 0.2251, 0.4189], ["O", 0.2893, 0.892, 0.788], ["Mg", 0.2522, 0.2779, 0.5677], ["O", 0.6832, 0.8252, 0.3913], ["O", 0.0479, 0.8395, 0.4225], ["Sc", 0.3923, 0.0365, 0.5241], ["Mg", 0.7938, 0.7599, 0.7219], ["O", 0.1447, 0.6892, 0.6469], ["O", 0.1047, 0.3847, 0.5814], ["O", 0.7525, 0.0246, 0.6021], ["O", 0.8687, 0.0035, 0.3962], ["Mg", 0.1671, 0.0294, 0.7389], ["Mg", 0.068, 0.9255, 0.1581], ["O", 0.3897, 0.2085, 0.4656], ["Mg", 0.166, 0.1431, 0.0024], ["Sc", 0.3774, 0.5679, 0.9942], ["O", 0.2632, 0.1927, 0.1453], ["O", 0.0291, 0.0885, 0.8403], ["O", 0.9267, 0.8657, 0.7591], ["O", 0.726, 0.1853, 0.2857], ["Sc", 0.0633, 0.3555, 0.3976], ["O", 0.5588, 0.2591, 0.7651], ["Sc", 0.8739, 0.2327, 0.8806], ["O", 0.1397, 0.5214, 0.0794], ["Sc", 0.7071, 0.3716, 0.681], ["Mg", 0.9605, 0.3686, 0.6731], ["O", 0.842, 0.2323, 0.6913], ["Sc", 0.5323, 0.812, 0.0607], ["Sc", 0.6284, 0.9151, 0.5356], ["O", 0.1421, 0.7679, 0.1836], ["O", 0.1129, 0.7483, 0.9047], ["Sc", 0.3105, 0.925, 0.9727], ["O", 0.5073, 0.3987, 0.3393], ["Mg", 0.0149, 0.9027, 0.9122], ["Mg", 0.8655, 0.5764, 0.4974], ["O", 0.3285, 0.4799, 0.5466], ["Mg", 0.164, 0.5513, 0.543], ["O", 0.4241, 0.3492, 0.0407], ["Mg", 0.4939, 0.6839, 0.5696], ["O", 0.0231, 0.5446, 0.4219], ["O", 0.8914, 0.7069, 0.2628], ["O", 0.151, 0.9722, 0.0149], ["O", 0.384, 0.5344, 0.1728], ["Sc", 0.3974, 0.1674, 0.7665], ["O", 0.736, 0.5525, 0.3754], ["O", 0.5102, 0.0275, 0.6796], ["Sc", 0.5454, 0.2298, 0.3832], ["O", 0.6618, 0.2941, 0.5163], ["O", 0.8331, 0.474, 0.626], ["O", 0.4417, 0.9715, 0.09], ["O", 0.7723, 0.0757, 0.8506], ["Sc", 0.2565, 0.3764, 0.1303], ["O", 0.6624, 0.6777, 0.1198], ["O", 0.6026, 0.1802, 0.0184], ["Mg", 0.9245, 0.1948, 0.2348], ["O", 0.5618, 0.8878, 0.8966], ["O", 0.1577, 0.196, 0.4361], ["Mg", 0.7998, 0.7945, 0.1225], ["O", 0.4721, 0.152, 0.2417], ["O", 0.8964, 0.5582, 0.056], ["O", 0.6784, 0.9258, 0.1217], ["Sc", 0.0531, 0.6815, 0.0526], ["O", 0.4204, 0.6772, 0.7278], ["Sc", 0.2407, 0.7085, 0.7938], ["Sc", 0.8379, 0.5173, 0.2294], ["O", 0.9449, 0.843, 0.0565]]}, "structure_after_r2scan": {"lattice_angstrom": [[11.303, 0.13, 0.07], [0.13, 11.024, -0.111], [0.07, -0.111, 11.402]], "sites_fractional": [["O", 0.4361, 0.8493, 0.533], ["Mg", 0.5199, 0.4154, 0.1763], ["O", 0.1569, 0.3192, 0.9979], ["O", 0.9566, 0.3816, 0.2333], ["Mg", 0.617, 0.469, 0.4675], ["O", 0.5748, 0.5123, 0.6417], ["Sc", 0.7868, 0.1538, 0.4546], ["Sc", 0.3618, 0.8045, 0.3727], ["Sc", 0.0468, 0.0494, 0.4177], ["Sc", 0.4006, 0.4744, 0.7093], ["O", 0.2338, 0.3818, 0.3189], ["Mg", 0.5889, 0.6364, 0.7811], ["O", 0.2526, 0.6618, 0.3927], ["Sc", 0.4662, 0.867, 0.7463], ["O", 0.0527, 0.0751, 0.2439], ["Sc", 0.7299, 0.5457, 0.9746], ["Mg", 0.1751, 0.3865, 0.8429], ["Sc", 0.5737, 0.3337, 0.9287], ["O", 0.7414, 0.6599, 0.8493], ["Sc", 0.8675, 0.8247, 0.3901], ["O", 0.2796, 0.531, 0.8536], ["O", 0.0484, 0.9948, 0.6022], ["Sc", 0.3616, 0.5075, 0.3672], ["O", 0.2795, 0.1059, 0.6484], ["O", 0.8877, 0.2364, 0.0572], ["Sc", 0.8967, 0.0347, 0.7071], ["O", 0.4964, 0.6327, 0.4122], ["O", 0.868, 0.7416, 0.5509], ["Sc", 0.5516, 0.9953, 0.2421], ["O", 0.3049, 0.3237, 0.7366], ["O", 0.3779, 0.7422, 0.9925], ["Sc", 0.6187, 0.6877, 0.3009], ["O", 0.6222, 0.7784, 0.6621], ["O", 0.3107, 0.9827, 0.3722], ["O", 0.3351, 0.1111, 0.9195], ["O", 0.5639, 0.0414, 0.4263], ["O", 0.9969, 0.3684, 0.8478], ["Mg", 0.7217, 0.245, 0.1253], ["Sc", 0.2885, 0.1646, 0.3155], ["O", 0.7399, 0.3771, 0.8746], ["Sc", 0.0279, 0.8105, 0.5995], ["Mg", 0.6573, 0.1224, 0.7142], ["Sc", 0.0008, 0.3972, 0.0442], ["O", 0.4914, 0.8135, 0.2498], ["Mg", 0.658, 0.016, 0.9636], ["Mg", 0.4257, 0.1621, 0.0723], ["Sc", 0.0938, 0.6824, 0.3164], ["O", 0.5395, 0.5263, 0.9124], ["O", 0.6854, 0.4221, 0.1234], ["O", 0.9391, 0.2257, 0.4223], ["O", 0.2855, 0.8915, 0.7925], ["Mg", 0.2467, 0.2713, 0.5716], ["O", 0.6884, 0.8228, 0.3862], ["O", 0.0496, 0.8315, 0.4178], ["Sc", 0.3935, 0.0377, 0.5232], ["Mg", 0.7953, 0.7507, 0.7166], ["O", 0.1458, 0.6894, 0.6503], ["O", 0.105, 0.3858, 0.5802], ["O", 0.7498, 0.0251, 0.5964], ["O", 0.8728, 0.0001, 0.3935], ["Mg", 0.1614, 0.0253, 0.7344], ["Mg", 0.0653, 0.9306, 0.1489], ["O", 0.3904, 0.2141, 0.4699], ["Mg", 0.1756, 0.1479, 0.011], ["Sc", 0.383, 0.5625, 0.9976], ["O", 0.2658, 0.1979, 0.1496], ["O", 0.019, 0.0856, 0.8334], ["O", 0.9265, 0.8595, 0.7527], ["O", 0.7324, 0.1903, 0.2869], ["Sc", 0.0647, 0.3539, 0.3998], ["O", 0.5516, 0.2682, 0.7655], ["Sc", 0.8779, 0.2268, 0.878], ["O", 0.126, 0.5228, 0.1051], ["Sc", 0.7109, 0.3767, 0.6845], ["Mg", 0.9632, 0.3697, 0.6764], ["O", 0.8434, 0.233, 0.6918], ["Sc", 0.5308, 0.8105, 0.0618], ["Sc", 0.6302, 0.9102, 0.5327], ["O", 0.1362, 0.7718, 0.1774], ["O", 0.1071, 0.7411, 0.9067], ["Sc", 0.3132, 0.9257, 0.9738], ["O", 0.5158, 0.4026, 0.3447], ["Mg", 0.0115, 0.902, 0.9075], ["Mg", 0.8692, 0.5716, 0.4938], ["O", 0.3354, 0.4926, 0.5526], ["Mg", 0.1662, 0.5524, 0.5425], ["O", 0.4226, 0.3555, 0.037], ["Mg", 0.489, 0.6769, 0.5746], ["O", 0.0284, 0.5452, 0.4232], ["O", 0.8949, 0.7015, 0.252], ["O", 0.1499, 0.9763, 0.0083], ["O", 0.3812, 0.5303, 0.1802], ["Sc", 0.3943, 0.1683, 0.7681], ["O", 0.7395, 0.5508, 0.3743], ["O", 0.5089, 0.0328, 0.6776], ["Sc", 0.5478, 0.23, 0.3904], ["O", 0.6637, 0.2929, 0.5215], ["O", 0.8354, 0.4787, 0.6273], ["O", 0.4361, 0.9741, 0.0971], ["O", 0.7661, 0.075, 0.8439], ["Sc", 0.2529, 0.3855, 0.1391], ["O", 0.6655, 0.6769, 0.1193], ["O", 0.602, 0.1797, 0.0184], ["Mg", 0.9215, 0.1974, 0.2371], ["O", 0.5466, 0.8901, 0.897], ["O", 0.1603, 0.1904, 0.4369], ["Mg", 0.797, 0.7992, 0.1225], ["O", 0.477, 0.1661, 0.2416], ["O", 0.8924, 0.5528, 0.0512], ["O", 0.6722, 0.9293, 0.1163], ["Sc", 0.0431, 0.6827, 0.0543], ["O", 0.4192, 0.6788, 0.7337], ["Sc", 0.2379, 0.7069, 0.7971], ["Sc", 0.8331, 0.515, 0.223], ["O", 0.9388, 0.85, 0.053]]}, "run_times": ["r²SCAN and HSE06 on the channel's crystal in our DFT code (8 atoms): 296 s on 16 vCPUs (Intel Xeon).", "melt, quench and vibrations of the glass with PET-MAD, 6 runs (115 atoms): 2,374 to 2,617 s each on 4 vCPUs (AMD EPYC).", "r²SCAN relaxation of the glass in our DFT code, 6 runs (115 atoms): 91 to 563 s each on 16 vCPUs (AMD EPYC, Intel Xeon).", "levels of the glass in our DFT code, once with HSE06 and twice with dielectric-dependent PBE0, 6 runs (115 atoms): 310 to 725 s each on 16 vCPUs (AMD EPYC, Intel Xeon).", "melt and quench of the insulator on the channel with PET-MAD, 10 runs (284 atoms): 1,223 to 1,966 s each on 16 vCPUs (AMD EPYC).", "r²SCAN relaxation of the stack in our DFT code, 10 runs (284 atoms): 447 to 1,170 s each on 16 vCPUs (AMD EPYC, Intel Xeon)."]}